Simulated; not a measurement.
{"formula": "HfZrO4", "space_group": "P2_1", "property": "point defect", "of": {"defect": "O vacancy", "site": ["O", "2a", 0.428, 0.1387, 0.3662]}, "method": {"name": "HSE06 supercell at one k-point, with the atoms relaxed from where r²SCAN left them after a search in PBEsol, and corrected for its size, with r²SCAN's changes of energy in a larger supercell of 192 atoms", "program": "VASP 6.6.1, with our DFT code for the band gap and the permittivities, and pydefect 0.10.1 for the correction", "known_error": "Seven anion vacancies' levels were 0.5 eV from measured ones on average; those tests had no larger supercell and no relaxation in the hybrid."}, "notes": ["The study in r²SCAN has these doubts. A charge more negative than −2 would be unusual for this defect, and isn't counted. Its last electrons may be trapped on the host's atoms beside it. Whether a charge more negative than −2 is stable isn't known, since that turns on an energy that this method can't give. The hybrid started only from its structures, so a level beside a charge of −3 isn't settled here either.", "An element's sites are numbered in the order in which the structure lists them.", "The remaining notes are on the crystal's structure and ground state.", "The gap in r²SCAN is typically 20 to 30% too narrow, by our tests."], "caution": "Some of these results are doubtful; see the notes after them.", "values": {"host_band_gap_eV": 5.74, "stable_charges": [2, 1, 0, -1, -2], "further_charges_may_be_stable": true, "transition_levels": [{"charges": "+2/+1", "above_valence_band_eV": 3.66, "below_conduction_band_eV": 2.07}, {"charges": "+1/0", "above_valence_band_eV": 4.1, "below_conduction_band_eV": 1.63}, {"charges": "0/-1", "above_valence_band_eV": 5.05, "below_conduction_band_eV": 0.68}, {"charges": "-1/-2", "above_valence_band_eV": 5.07, "below_conduction_band_eV": 0.67}], "capture_of_a_carrier": {"charge_before": 1, "captures": "hole", "zero_phonon_line_eV": 3.66, "relaxation_energy_eV": 1.11, "mean_phonon_energy_meV": 52, "huang_rhys_factor": 21.4, "classical_barrier_to_nonradiative_capture_eV": 1.46, "emission_peak_if_radiative_eV": 2.55, "emission_width_at_300_K_eV": 0.65}}, "structure": {"cell": {"a": 5.051, "b": 5.078, "c": 5.267, "beta": 90.03}, "sites": [["Hf", "2a", 0.2324, 0, 0.032], ["Zr", "2a", 0.2341, 0.5011, 0.4687], ["O", "2a", 0.0367, 0.2498, 0.7327], ["O", "2a", 0.0386, 0.7501, 0.7709], ["O", "2a", 0.428, 0.1387, 0.3662], ["O", "2a", 0.4338, 0.6433, 0.133]], "relaxed_in": "r²SCAN", "starting_structure": "an ordered model of a disordered alloy, made by putting other elements into a structure from the Materials Project or the Crystallography Open Database and relaxing it with the learned potential PET-OMat"}, "ground_state": {"method": "r²SCAN", "program": "our DFT code", "energy_above_hull_meV_per_atom": 19, "magnetic_order": "none"}, "notes_on_the_results": {"notes": ["Charges from +2 to −4 were calculated, in a supercell of 96 atoms whose images lie 10.5 Å apart. There, at one mean-value k-point, away from Γ, VASP relaxed 37 defect structures with PBEsol, and then, with r²SCAN, the best at each charge that the defect held. A relaxation stops, often at its first step in the second functional, once it is predicted to gain under 4 meV more in the first or 8 meV in the second, and that gain is counted. One that runs out of steps may have up to 50 meV left. The size correction (after Kumagai and Oba) uses a static permittivity of 20 to 26 by axis. Each of three sites of O had its own search through the charges. The numbers here are for the site O3, on which the defect costs least in r²SCAN, to within 0.1 eV, in mid-gap. Of the four sites that O has, only three were calculated.", "VASP then relaxed the perfect cell and seven of the defect's structures in HSE06, on the same lattice. The perfect cell's atoms moved by up to 0.03 Å, which gained 0.05 eV, and the defect's structures were given the same moves beforehand. The valence-band top is the perfect cell's highest level, moved by r²SCAN's step from its k-point to the true top. The gap of 5.74 eV is HSE06's by our DFT code on r²SCAN's structure, plus the 0.03 eV by which relaxing widened it at the cell's k-point. These values leave out spin–orbit coupling, which narrows the ground state's gap by 0.03 eV.", "With r²SCAN, VASP also relaxed the states that are stable or nearly so in a larger supercell, of 192 atoms whose images lie 14.3 Å apart, and corrected them likewise. That changed their energies by −0.02 eV at +2, 0.00 eV at +1, +0.01 eV at 0, +0.03 eV at −1, +0.06 eV at −2, +0.18 eV at −3 and +0.21 eV at −4. HSE06 wasn't run in that cell, and its energies at those charges are given the same changes. A still larger cell might move a level by up to as much again, either way.", "As the Fermi level rises through the gap, the defect's charge seems to go from +2 to +1, then 0, then −1, then −2, then −3, then −4. (+2/+1) lies 3.66 eV above the valence-band top and 2.07 eV below the conduction-band bottom. (+1/0) lies 4.10 eV above the valence-band top and 1.63 eV below the conduction-band bottom. (0/−1) lies 5.05 eV above the valence-band top and 0.68 eV below the conduction-band bottom. (−1/−2) lies 5.07 eV above the valence-band top and 0.67 eV below the conduction-band bottom. (−2/−3) isn't settled, and came out 5.22 eV above the valence-band top and 0.52 eV below the conduction-band bottom. (−3/−4) isn't settled, and came out 5.48 eV above the valence-band top and 0.25 eV below the conduction-band bottom.", "Counting from the valence-band top, the study from r²SCAN's energies, in HSE06's gap of 5.71 eV on r²SCAN's structure, has (+2/+1) at 3.52 eV; (+1/0) at 4.04 eV; (0/−1) at 4.91 eV; (−1/−2) at 4.98 eV; (−2/−3) at 5.11 eV; (−3/−4) at 5.39 eV. Not all of that study's levels are settled.", "At a charge of +2, its 2 nearest Zr (at first 2.04 to 2.14 Å away) move about 0.25 Å outwards, and its nearest Hf (at first 2.14 Å away) moves about 0.25 Å outwards. At a charge of +1, with one unpaired electron and 69% of the atoms' spin on two Zr and one Hf, its 2 nearest Zr (at first 2.04 to 2.14 Å away) move about 0.1 Å outwards, and its nearest Hf (at first 2.14 Å away) moves about 0.15 Å outwards. At a charge of 0, its 2 nearest Zr (at first 2.04 to 2.14 Å away) move by under 0.05 Å on average, and its nearest Hf (at first 2.14 Å away) moves by under 0.05 Å on average. At a charge of −1, with one unpaired electron and 48% of the atoms' spin on one Zr, its 2 nearest Zr (at first 2.04 to 2.14 Å away) move about 0.1 Å inwards, and its nearest Hf (at first 2.14 Å away) moves by under 0.05 Å on average. At a charge of −2, its 2 nearest Zr (at first 2.04 to 2.14 Å away) move about 0.2 Å inwards, and its nearest Hf (at first 2.14 Å away) moves about 0.05 Å inwards.", "The defect's own relaxation in HSE06 gained 0.01 eV at +2, 0.01 eV at +1, 0.01 eV at 0, 0.02 eV at −1, 0.02 eV at −2, 0.02 eV at −3 and 0.04 eV at −4.", "At a charge of +1 the defect can capture a hole from the valence-band top, which frees 3.66 eV. The atoms then move, by 3.0 amu^½ Å in mass-weighted distance, and give 1.11 eV to phonons, so the emission peaks at 2.55 eV. Of that relaxation, 0.32 eV is the correction for the cell's size, mostly for the ions' polarisation beyond it. The motion and its forces are only those within the cell. By the forces that set off that motion, the phonons' mean energy is 52 meV, and so the Huang–Rhys factor is 21. That makes the band 0.57 eV wide at half its height in the cold, and 0.65 eV at 300 K. The two states' parabolas cross 1.5 eV up, which is the classical barrier to capture without light. Any error in HSE06's gap passes into these energies. Stiff modes rule the phonons' mean energy, so the Huang–Rhys factor is a lower bound. In our one test, HSE06 put the emission of C in GaN 0.6 eV too low.", "That near the conduction-band bottom, and at so high a charge, (−3/−4) may not lie in the gap at all, given the error of the correction for the cell's size.", "The levels on the other sites are only for information, and are from r²SCAN's energies in the first supercell, counted from HSE06's valence-band top. On O1 it costs 0.02 eV less in mid-gap, and has (+2/+1) at 3.49 eV; (+1/0) at 3.80 eV; (0/−1) at 4.99 eV; (−1/−2) at 5.27 eV. On O2 it costs 0.06 eV more in mid-gap, and has (+2/+1) at 3.59 eV; (+1/0) at 3.75 eV; (0/−1) at 4.93 eV; (−1/−2) at 5.22 eV. Another site is within 0.1 eV of the cheapest somewhere in the gap, and its donor level may differ from the reported site's by over 0.25 eV, so the real crystal may have both sites' levels.", "The charge −1 is stable by only 0.01 eV, which is within this method's error, so it may not be stable at all. HSE06 often makes so wide a gap too narrow, by a few tenths of an eV or, in the widest, by over 2 eV, so levels may lie further from one edge or both than is given, and one just inside the true gap may be missed."]}, "run_times": {"this_property": ["Our DFT code, r²SCAN single point (12 atoms, 90 k-points): 17 s on 4 vCPUs (Intel Xeon Platinum 8488C).", "Our DFT code, HSE06 single point with band energies (12 atoms, 36 k-points, bands at 9 k-points): 2.0 min on 16 vCPUs (AMD EPYC).", "Our DFT code, r²SCAN single point with band energies (12 atoms, 128 k-points, bands at 4 k-points): 21 s on 4 vCPUs (Intel Xeon).", "Our DFT code, r²SCAN DFPT Γ-point phonons, permittivity and Born charges with their ground state (12 atoms, 90 k-points, 90-point k-mesh for the density and further k-points of its own for the field's response): 1.8 min on 4 vCPUs (Intel Xeon 6975P-C).", "pydefect, finite-size charge corrections, 59 runs: 2 to 4 s each on 4 vCPUs, summing to 2.5 min.", "Its runs, timed or not, include those on the perfect crystal, and the semilocal search for the defect's structures."]}}